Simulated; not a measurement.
{"formula": "CeEuTe6", "space_group": "Amm2", "property": "band gap", "method": {"name": "HSE06, without phonons or spin–orbit coupling", "program": "dft", "known_error": "In our tests HSE06 left no gap in two magnets that are measured to have one of about 1 eV or more."}, "notes": ["The calculation keeps the crystal's symmetry, so it could miss a gap that needs orbitals or charges to order, or atoms to pair.", "The remaining notes are on the crystal's structure and ground state.", "r²SCAN leaves the 4f electron of trivalent Ce at the Fermi level, which can make an insulator a metal. A partly filled 4f shell has several states in r²SCAN, and a calculation can end in one that is up to 0.1 eV per atom above the lowest. r²SCAN puts Eu's filled 4f levels too high, which narrows the gap of a compound of divalent Eu or closes it, and its volume can be 5% too small.", "r²SCAN+rVV10 can give a metal moments that are too large, or that the real one lacks, and can choose the wrong order."], "caution": "The crystal's structure or ground state is in some doubt; see the notes after the results.", "values": {"band_gap_eV": 0.0}, "structure": {"cell": {"a": 4.371, "b": 4.368, "c": 26.209}, "sites": [["Ce", "2a", 0, 0, 0], ["Eu", "2b", 0.5, 0, 0.3404], ["Te", "2a", 0, 0, 0.2391], ["Te", "2a", 0, 0, 0.5969], ["Te", "2a", 0, 0, 0.8756], ["Te", "2b", 0.5, 0, 0.0972], ["Te", "2b", 0.5, 0, 0.467], ["Te", "2b", 0.5, 0, 0.74]], "relaxed_in": "r²SCAN+rVV10", "starting_structure": "a guess, made by putting other elements into another crystal's structure, and relaxing or resizing it with learned potentials"}, "ground_state": {"method": "r²SCAN+rVV10", "program": "dft", "energy_above_hull_meV_per_atom": 13, "band_gap_eV": 0.0, "band_gap_with_spin_orbit_eV": 0.0, "magnetic_order": "antiferromagnetic", "kind_of_order_is_decided_in_this_method": false}, "notes_on_the_results": {"notes": ["The moments change markedly in HSE06: one on Ce is 0.99 μB and has turned over, against 0.84 μB in r²SCAN+rVV10.", "The remaining notes are on the crystal's structure and ground state.", "The magnetic order is undecided, since the lowest states are too close to rank with confidence."]}, "run_times": {"this_property": ["HSE06 single point with band energies, with its SCF unconverged, 3 runs (16 atoms, 36 k-points, bands at 10 k-points, spin-polarised): 4.1 to 6.9 min each on 32 vCPUs (Intel Xeon), summing to 16 min.", "HSE06 single point with band energies (16 atoms, 36 k-points, bands at 10 k-points, spin-polarised): 59 min on 32 vCPUs (Intel Xeon).", "PBEsol+U single point, with its SCF unconverged (16 atoms, 12 k-points, spin-polarised): 2.6 min on 4 vCPUs (Intel Xeon).", "PBEsol+U single point, 2 runs (16 atoms, 12 k-points, spin-polarised): 73 s to 7.2 min each on 4 vCPUs (Intel Xeon).", "PBEsol+U search for the lowest filling of the orbitals (16 atoms, 12 k-points, spin-polarised, light settings): 5.0 min on 4 vCPUs (Intel Xeon).", "Together these used 41 vCPU-hours."]}}